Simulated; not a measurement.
{"formula": "YVIr2Sb2", "space_group": "Pmn2_1", "property": "band gap", "method": {"name": "HSE06, without phonons or spin–orbit coupling, but for the values that name the coupling", "program": "dft", "known_error": "In our tests on nine compounds of Pd, Pt or Ir without moments, none an oxide, fluoride or chloride, HSE06 missed the measured gap by 0.3 eV on average, either way."}, "notes": ["In our tests on eight semiconductors of Ru or Ir, HSE06's gaps were 0.3 eV wider than measured on average, and r²SCAN's were the nearer in six.", "HSE06's band edges were sought on its k-mesh, at points where the ground state's bands lie at or near their edges, and where its own levels pointed to a narrower gap. So a place that symmetry doesn't fix is usually taken from those bands, and is only rough.", "The change that spin–orbit coupling makes to the gap is from HSE06 made self-consistent with it.", "Coordinates of k are in the reciprocal axes of the conventional cell."], "structure": {"cell": {"a": 4.457, "b": 8.904, "c": 6.285}, "sites": [["Y", "2a", 0, 0.1241, 0], ["V", "2a", 0, 0.6162, 0.0231], ["Ir", "2a", 0, 0.3937, 0.2794], ["Ir", "2a", 0, 0.8394, 0.2274], ["Sb", "2a", 0, 0.1326, 0.4945], ["Sb", "2a", 0, 0.6234, 0.534]], "relaxed_in": "r²SCAN", "starting_structure": "a calculated one from the Open Quantum Materials Database"}, "values": {"band_gap_eV": 1.12, "gap_type": "indirect", "valence_top_at": "Γ", "conduction_bottom_at": "near k = (0.44, 0, 0)", "least_direct_gap_eV": 1.53, "least_direct_gap_at": "Γ", "band_gap_with_spin_orbit_eV": 1.01, "least_direct_gap_with_spin_orbit_eV": 1.45}, "ground_state": {"method": "r²SCAN", "program": "dft", "energy_above_hull_meV_per_atom": 56, "band_gap_eV": 0.52, "band_gap_with_spin_orbit_eV": 0.45, "magnetic_order": "none"}, "run_times": {"this_property": ["HSE06 single point with band energies, 2 runs (12 atoms): 15 s (18 k-points, bands at 1 k-point) and 95 s (90 k-points, bands at 10 k-points) on 16 vCPUs (Intel Xeon).", "HSE06+SOC single point with band energies (12 atoms, 18 k-points, bands at 1 k-point): 2.0 min on 32 vCPUs (Intel Xeon).", "Together these used 94 vCPU-minutes."]}}